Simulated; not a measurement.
{"formula": "Zr2Ir2BiSb", "space_group": "Pm", "property": "Bader charges", "method": {"name": "r²SCAN, with Bader's analysis of the density", "program": "our DFT code", "known_error": "In our tests on over 100 crystals, our DFT code's and VASP's mean charges of an element differed by 0.01 e in the median, and by about 0.3 e at most, in perchlorates, where our DFT code's match a calculation with all the electrons."}, "notes": ["A Bader charge is not an oxidation state: in a salt it's usually smaller, and in an alloy it also counts how the atoms share the space.", "Our own script averages the atoms' charges, and gives any maximum of the density on a bond between two like atoms of a non-metal or metalloid to those atoms.", "The values leave out spin–orbit coupling.", "The remaining notes are on the crystal's structure and ground state.", "With spin–orbit coupling a gap in r²SCAN is usually too narrow, so it needn't be nearer the real one than the gap without."], "caution": "The crystal's structure or ground state is in some doubt; see the notes after the results.", "structure": {"cell": {"a": 11.061, "b": 4.513, "c": 11.07, "beta": 109.48}, "sites": [["Zr", "1a", 0, 0, 0], ["Zr", "1a", 0.2472, 0, 0.7512], ["Zr", "1a", 0.497, 0, 0.5024], ["Zr", "1a", 0.7495, 0, 0.2562], ["Zr", "1b", 0.1233, 0.5, 0.3802], ["Zr", "1b", 0.3745, 0.5, 0.1274], ["Zr", "1b", 0.6215, 0.5, 0.8755], ["Zr", "1b", 0.8744, 0.5, 0.6274], ["Ir", "1a", 0.0022, 0, 0.7517], ["Ir", "1a", 0.2463, 0, 0.5057], ["Ir", "1a", 0.5036, 0, 0.2573], ["Ir", "1a", 0.7481, 0, 0.0019], ["Ir", "1b", 0.1249, 0.5, 0.1222], ["Ir", "1b", 0.3694, 0.5, 0.8732], ["Ir", "1b", 0.6179, 0.5, 0.623], ["Ir", "1b", 0.8745, 0.5, 0.3838], ["Bi", "1a", 0.2486, 0, 0.2531], ["Bi", "1a", 0.4981, 0, 0.0027], ["Bi", "1a", 0.7482, 0, 0.7512], ["Bi", "1b", 0.8744, 0.5, 0.1286], ["Sb", "1a", 0.9984, 0, 0.5034], ["Sb", "1b", 0.1238, 0.5, 0.8761], ["Sb", "1b", 0.3721, 0.5, 0.627], ["Sb", "1b", 0.6237, 0.5, 0.3787]], "relaxed_in": "r²SCAN", "starting_structure": "a calculated one from the Open Quantum Materials Database"}, "values": {"mean_charges_e": {"Zr": 1.7, "Ir": -1.68, "Bi": -0.04, "Sb": 0.0}, "mean_basin_volumes_Å3": {"Zr": 14.7, "Ir": 25.4, "Bi": 25.8, "Sb": 24.1}}, "ground_state": {"method": "r²SCAN", "program": "our DFT code", "energy_above_hull_meV_per_atom": 1, "magnetic_order": "none"}, "notes_on_the_results": {"notes": ["The remaining notes are on the crystal's structure and ground state.", "The ground state's band edges weren't searched for again with spin–orbit coupling, so its gap with that may be too wide.", "Spin–orbit coupling narrows the gap in r²SCAN little, if at all. In our tests on such compounds of Pb, Bi or Po, that gap was typically 20 to 30% narrower than HSE06's, which may itself be too wide."]}, "run_times": {"this_property": ["Our DFT code, r²SCAN single point with Bader charges (24 atoms, 72 k-points): 35 s on 16 vCPUs (AMD EPYC)."]}}